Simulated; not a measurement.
{"formula": "LuCo3P2", "space_group": "Pmmn", "property": "Bader charges", "method": {"name": "r²SCAN, with Bader's analysis of the density", "program": "our DFT code", "known_error": "In our tests on over 100 crystals, our DFT code's and VASP's mean charges of an element differed by 0.01 e in the median, and by about 0.3 e at most, in perchlorates, where our DFT code's match a calculation with all the electrons."}, "notes": ["Sites are numbered by element in the order of the structure's list, and are given only where an element's atoms differ by 0.05 e or more.", "A Bader charge is not an oxidation state: in a salt it's usually smaller, and in an alloy it also counts how the atoms share the space.", "Our own script averages the atoms' charges, and gives any maximum of the density on a bond between two like atoms of a non-metal or metalloid to those atoms.", "Electrons between the atoms, as in an electride, count as an atom's unless the density has a maximum there.", "The remaining notes are on the crystal's structure and ground state.", "r²SCAN puts the magnetic metals Cr, Fe and Co too low in energy beside many of their compounds, so one that has been made can seem unstable, most of all where that element is among its competing phases.", "r²SCAN can give a metal moments that are too large, or that the real one lacks, and can choose the wrong order."], "caution": "The crystal's structure or ground state is in some doubt; see the notes after the results.", "structure": {"origin_choice": 2, "cell": {"a": 3.636, "b": 10.357, "c": 11.988}, "sites": [["Lu", "2a", 0.25, 0.25, 0.0225], ["Lu", "4e", 0.25, 0.0685, 0.2939], ["Co", "2a", 0.25, 0.25, 0.4876], ["Co", "2b", 0.25, 0.75, 0.3429], ["Co", "2b", 0.25, 0.75, 0.7968], ["Co", "4e", 0.25, 0.1288, 0.791], ["Co", "4e", 0.25, 0.547, 0.0686], ["Co", "4e", 0.25, 0.5832, 0.5052], ["P", "2b", 0.25, 0.75, 0.1538], ["P", "2b", 0.25, 0.75, 0.6189], ["P", "4e", 0.25, 0.0951, 0.6083], ["P", "4e", 0.25, 0.5626, 0.8836]], "relaxed_in": "r²SCAN", "starting_structure": "a calculated one from the Materials Project"}, "values": {"mean_charges_e": {"Lu": 1.69, "Co": -0.01, "P": -0.83}, "charges_of_unlike_sites_e": {"Co1": 0.01, "Co2": 0.4, "Co3": -0.57, "Co4": 0.04, "Co5": -0.04, "Co6": 0.02, "P1": -0.84, "P2": -0.84, "P3": -0.73, "P4": -0.91}, "mean_basin_volumes_Å3": {"Lu": 12.7, "Co": 11.0, "P": 14.7}}, "ground_state": {"method": "r²SCAN", "program": "our DFT code", "energy_above_hull_meV_per_atom": 2, "magnetic_order": "ferromagnetic", "kind_of_order_is_decided_in_this_method": false}, "notes_on_the_results": {"notes": ["The remaining notes are on the crystal's structure and ground state.", "The magnetic order is undecided, since the lowest states are too close to rank with confidence."]}, "run_times": {"this_property": ["Our DFT code, r²SCAN single point with Bader charges (36 atoms, 224 k-points, spin-polarised): 5.7 min on 16 vCPUs (AMD EPYC)."]}}